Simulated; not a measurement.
{"formula": "Tl4MoF7", "space_group": "C2/m", "property": "band gap", "method": {"name": "HSE06, without phonons or spin–orbit coupling", "program": "dft", "known_error": "In our one test on a magnet of a 4d or 5d metal HSE06's gap was about 2 eV wider than the measured one, and in 44 magnetic insulators of 3d metals it missed by 0.7 eV on average."}, "notes": ["Whether the gap is direct is judged in the zone of the magnetic cell, which is twice as large as the crystal's primitive cell and folds its bands.", "Spin–orbit coupling, which is left out, may narrow this gap.", "In our tests on 202 insulators with thallium, it took 0.15 eV off the gap in the median, and up to 1.0.", "Excitations within a partly filled d shell can absorb light far below this gap.", "An atomic sphere holds only a third to three quarters of a 4d or 5d ion's spin.", "The remaining notes are on the crystal's structure and ground state.", "The gap in r²SCAN+U may be too narrow, but a U on Mo or W can also open a gap in a crystal that is really a metal.", "r²SCAN+U can choose the wrong magnetic order, or give one to a crystal that really has none."], "values": {"band_gap_eV": 2.9, "gap_type": "indirect, but nearly direct", "least_direct_gap_eV": 2.91, "band_gap_with_spin_orbit_eV": null, "sizes_of_the_largest_moments_within_atomic_spheres_μB": {"Mo": 1.72}}, "structure": {"cell": {"a": 12.715, "b": 4.171, "c": 10.876, "beta": 120.93}, "sites": [["Tl", "4i", 0.1865, 0, 0.7959], ["Tl", "4i", 0.4041, 0, 0.5962], ["Mo", "2a", 0, 0, 0], ["F", "2b", 0, 0.5, 0], ["F", "4i", 0.0543, 0, 0.2128], ["F", "4i", 0.1817, 0, 0.0546], ["F", "4i", 0.2065, 0, 0.5695]], "relaxed_in": "r²SCAN+U (U = 2.7 eV on Mo)", "starting_structure": "a calculated one from the Alexandria database"}, "ground_state": {"method": "r²SCAN+U", "program": "dft", "energy_above_hull_meV_per_atom": 32, "band_gap_eV": 2.92, "band_gap_with_spin_orbit_eV": 2.74, "magnetic_order": "antiferromagnetic"}, "notes_on_the_results": {"notes": ["HSE06 with spin–orbit coupling isn't set up here for magnets. The change that the coupling makes in r²SCAN+U would leave a gap of 2.72 eV, but what it does to this partly filled shell there needn't hold in HSE06."]}, "run_times": {"this_property": ["HSE06 single point with band energies (24 atoms, 18 k-points, bands at 8 k-points, spin-polarised): 69 s on 16 vCPUs (Intel Xeon).", "PBEsol+U single point (24 atoms, 6 k-points, spin-polarised): 7 s on 4 vCPUs (AMD EPYC).", "HSE06 single point (24 atoms, 18 k-points, spin-polarised): 52 s on 16 vCPUs (Intel Xeon).", "Together these used 33 vCPU-minutes."]}}